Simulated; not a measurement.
{"formula": "SnSe2", "space_group": "Ibam", "property": "effective masses", "method": {"name": "r²SCAN+rVV10 without spin–orbit coupling or phonons, as the bare bands' conductivity masses, averaged over each edge's carriers at 300 K", "program": "The DFT code and BoltzTraP2 26.3.1", "known_error": "In our tests against HSE06 with spin–orbit coupling, r²SCAN's mean masses were 8% off for the electrons of 12 semiconductors and 13% off for the holes of nine, which were mostly too light."}, "notes": ["A carrier's mass is the harmonic mean over directions.", "The distance to the next band is the least at one k-point, among the states within 0.1 eV of the edge.", "Spin–orbit coupling on its heavy atoms can change the masses markedly.", "Coordinates of k are in the reciprocal axes of the conventional cell.", "The remaining notes are on the crystal's structure and ground state.", "The gap in r²SCAN+rVV10 is typically 20 to 30% too narrow, by our tests."], "values": {"electron_mass_mₑ": 0.53, "electron_masses_by_direction_mₑ": {"along c": 0.48, "along b": 0.53, "along a": 0.62}, "electron_density_of_states_mass_mₑ": 0.52, "effective_density_of_conduction_states_at_300_K_per_cm3": 9.3e+18, "conduction_bottom_at": "zone-boundary point k = (0, 1, 0)", "distance_to_the_next_conduction_band_eV": 1.44, "hole_mass_mₑ": 1.1, "hole_masses_by_direction_mₑ": {"along a": 0.75, "along b": 1.1, "along c": 1.6}, "hole_density_of_states_mass_mₑ": 1.5, "effective_density_of_valence_states_at_300_K_per_cm3": 4.8e+19, "valence_top_at": "Γ", "distance_to_the_next_valence_band_eV": 0.0}, "measured": ["Measured on SnSe2 (trigonal, P-3m1): electron mass 2.9 m_e (density-of-states).", "Measured on SnSe2 (P-3m1): electron mass 0.4 m_e (single crystal, effective mass, n-type, uncertainty 0.2).", "Measured on SnSe2 (trigonal, P-3m1): electron mass 0.4 m_e."], "structure": {"cell": {"a": 6.401, "b": 9.19, "c": 6.651}, "sites": [["Sn", "4a", 0, 0, 0.25], ["Se", "8j", 0.2286, 0.1383, 0]], "relaxed_in": "r²SCAN+rVV10", "starting_structure": "a guess, made by putting other elements into a known structure and scaling its cell"}, "ground_state": {"method": "r²SCAN+rVV10", "program": "dft", "energy_above_hull_meV_per_atom": 113, "magnetic_order": "none"}, "notes_on_the_results": {"notes": ["The remaining notes are on the crystal's structure and ground state.", "The crystal lies 113 meV per atom above another structure of this formula, a measured one (COD 1548807) in space group P-3m1."]}, "run_times": {"this_property": ["r²SCAN+rVV10 single point with band energies (6 atoms, 48 k-points, bands at 58 k-points): 13 s on 4 vCPUs (AMD EPYC).", "r²SCAN+rVV10 single point with band energies, 5 runs (6 atoms, 48 k-points): from 9 s (bands at 148 k-points) to 13 s (bands at 320 k-points) on 16 vCPUs (AMD EPYC), summing to 58 s.", "BoltzTraP2, band interpolation and Boltzmann transport (6 atoms, 3 bands, 714 irreducible k-points): 25 s on 4 vCPUs (Intel Xeon).", "Together these used 18 vCPU-minutes."]}}